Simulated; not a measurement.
{"formula": "NaNd2RuO6", "space_group": "P2_1/c", "property": "magnetic ordering temperature, exchange couplings and magnons", "method": {"name": "r²SCAN fit to collinear orders' energies, with a classical Monte Carlo", "program": "Our DFT code and UppASD 6.0.2", "known_error": "On insulators in our tests, it came within a quarter of the measured ordering temperature for 8 of 17, and was mostly too high."}, "notes": ["These values belong to the calculated collinear order, which may well not be the real one, and another order would have others.", "The couplings are from the energies of collinear orders, with the relaxed crystal held. 17 runs were made, in cells of up to 40 atoms. The k-meshes have 16 to 36 points.", "The model leaves out anisotropy, which can hold a collinear order against a small gain.", "The Curie–Weiss temperature is much rougher than an ordering temperature, and can have the wrong sign where couplings compete.", "A coupling's neighbours are the number of such pairs that an atom of its first site has, on average.", "With the same couplings, quantum spins S would have mean-field and Curie–Weiss temperatures (S + 1)/S times as large as these classical ones.", "The remaining notes are on the crystal's structure and ground state.", "Nd is calculated as trivalent, with its 4f electrons held in the core, so their moment and levels are left out. Its PAW file is pslibrary's, regenerated with an added f projector that was set by agreement with VASP.", "r²SCAN can choose the wrong magnetic order, or give one to a crystal that really has none."], "caution": "Some of these results are doubtful; see the notes after them.", "values": {"neel_temperature_without_4f_moments_K": null, "mean_field_temperature_without_4f_moments_K": null, "curie_weiss_temperature_without_4f_moments_K": -59, "model_keeps_the_order": false, "magnon_bandwidth_meV": null, "mean_spins_with_what_they_induce_μB": {"Ru": 3.0}, "chief_couplings": [{"pair": "Ru–Ru", "distance_Å": 5.5, "neighbours": 2, "spins": "parallel", "J_meV": -0.08}, {"pair": "Ru–Ru", "distance_Å": 5.62, "neighbours": 4, "spins": "opposed", "J_meV": -1.15}, {"pair": "Ru–Ru", "distance_Å": 5.69, "neighbours": 4, "spins": "opposed", "J_meV": -1.46}, {"pair": "Ru–Ru", "distance_Å": 5.92, "neighbours": 2, "spins": "parallel", "J_meV": -2.16}, {"pair": "Ru–Ru", "distance_Å": 8.08, "neighbours": 2, "spins": "parallel", "J_meV": -0.12}]}, "structure": {"cell": {"a": 5.501, "b": 5.923, "c": 9.564, "beta": 124.15}, "sites": [["Na", "2a", 0, 0, 0], ["Nd", "4e", 0.2266, 0.0725, 0.7472], ["Ru", "2d", 0.5, 0, 0.5], ["O", "4e", 0.1579, 0.1733, 0.4493], ["O", "4e", 0.2689, 0.7193, 0.4342], ["O", "4e", 0.3844, 0.0463, 0.2686]], "relaxed_in": "r²SCAN", "starting_structure": "a measured one from the Crystallography Open Database"}, "measured": ["The measured magnetic order of its Nd atoms is ferromagnetic, canted, with the Ru moments in type I antiferromagnetic order, at 4 K, by neutron diffraction, on a powder (Aczel et al., arXiv:1304.6687, 2013). The calculation holds the 4f electrons of Nd in the core, and so leaves out their moments.", "The measured Curie temperature of its Nd atoms is about 14 K, with Ru ordering antiferromagnetically at the same temperature, by neutron diffraction, on a powder (Aczel et al., arXiv:1304.6687, 2013). The calculation holds the 4f electrons of Nd in the core, and so leaves out their moments.", "A real order can be non-collinear, or repeat over a longer distance than any of the few arrangements that are calculated."], "ground_state": {"method": "r²SCAN", "program": "our DFT code", "energy_above_hull_meV_per_atom": 0, "magnetic_order_without_4f_moments": "antiferromagnetic"}, "notes_on_the_results": {"notes": ["They are fitted to E = −Σ J e·e over pairs of unit vectors, so a positive J favours parallel spins. There are 6 couplings, out to 8.1 Å, which take in those of longer bonds. Of the couplings, 1 is too small to tell from none, and taken as none. The fit misses the energies by 0.08 meV per spin, where those energies span 10 meV per spin. The 4f spins of Nd are left out, since those electrons are held in the core. So these results are for the other spins alone. In the real crystal the 4f spins couple to those, which can change the order, its temperature and its magnons, most where the other spins' own couplings are weak.", "All of one atom's couplings add up to: Ru +5.71 meV. In such a sum each counts as positive where it favours this order. In the model, parallel spins lie 10 meV per spin above this order, with the structure held.", "Cooled in UppASD, the model ends in a spiral or canted state, 0.83 meV per spin below this order. That gain is 22.6% of the cooled state's energy. In that state the Ru–Ru pairs at 5.69 Å that are opposed in this order have a mean cosine of −0.59, and the Ru–Ru pairs at 5.92 Å that are parallel in this order have a mean cosine of −0.31.", "In a classical Monte Carlo (UppASD) the cooled state orders at 16 K, against 28 K in mean field. Since that state isn't the collinear order that was calculated, neither of its temperatures is given as a value.", "The remaining notes are on the crystal's structure and ground state.", "Without a U, the gap in r²SCAN of a compound with moments on an open d shell can be several times too narrow.", "The ground state leaves out spin–orbit coupling, which is strong on Ru, and can change or remove the moments, and with them the order and any gap."]}, "run_times": {"this_property": ["Our DFT code, r²SCAN single point, 16 runs (spin-polarised): from 10 s (20 atoms, 36 k-points) to 28 s (40 atoms, 18 k-points) on 16 vCPUs (AMD EPYC), summing to 4.6 min.", "Our DFT code, r²SCAN single point (20 atoms, 36 k-points, spin-polarised): 17 s on 4 vCPUs (AMD EPYC).", "UppASD, classical Heisenberg Monte Carlo temperature scan with the model's ground state (2 spins and 14 couplings per cell, supercells of some thousands of spins): 33 s on 16 vCPUs (AMD EPYC).", "Together these used 83 vCPU-minutes."]}}